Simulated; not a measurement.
{"property": "formation energy and charge levels of a defect in a 2D semiconductor or insulator", "host": "monolayer MoSe₂ (2H)", "formula": "MoSe2", "defect": "Ba on a site of Mo", "symbol": "Ba_Mo", "series": ["Atoms on a site of Mo, in monolayer MoSe₂, with what is put in changing", "Monolayers with Ba on the site of a cation, with the host changing"], "method": "Plane-wave PAW DFT in our DFT code, on a free-standing monolayer that repeats only in its plane, with no symmetry and no vibrations. r²SCAN+rVV10 made 89 rough relaxations in a cell of 48 sites at one k-point, from different sites, remade bonds, random moves and net spins, and from the lowest neutral shapes among 120 relaxations in a learned potential. The search had no starts from the learned potential PET-MAD. In 3,051 other cases its starts gave a neutral form over 0.1 eV (4% of a typical gap) below the other first starts' in 1.0%, and such a form of another defect in 2.4%. That test covered only neutral states. r²SCAN+rVV10 relaxed the lowest few at each charge in the main cell of 108 sites at Γ, and HSE06, which has no dispersion here, relaxed the lowest few of those, and each charge's shape at the next. r²SCAN+rVV10 also tried HSE06's lowest. rev-vdW-DF2 relaxed only r²SCAN+rVV10's lowest, or failing that HSE06's. Each of these three functionals has its own lattice, which is held. Forces were brought under 0.025 eV/Å. The charges from −2 to +2 were tried. The screened hybrid is a single point on HSE06's structure. It is r²SCAN with a share of exact exchange that follows the sheet's calculated screening, from 6% at short range to 100% at long range. Spin–orbit coupling is only in the values that name it, which are single points with any moment along the normal. Each listed charge's lowest state in the main cell was tested by our DFT code's search for lower electronic states. A charged cell is corrected to a lone defect by our own form of the dielectric-slab correction (after Komsa and others, Phys. Rev. X 4, 031044), with r²SCAN+rVV10's static polarisabilities and the far atoms' potentials.", "lab_check_and_known_error": "This kind missed its lab check for levels, sites and ionisation energies, and passed it for the type of doping. The levels were measured by tunnelling in Mo and W dichalcogenides on substrates, while these sheets are free, and are themselves uncertain by 0.1 to 0.35 eV. With spin–orbit shifts added, HSE06's one-electron levels missed 21 measured depths by 0.30 eV on average (14% of the gap, against a mark of 10%), mostly by being shallower, and ordered 87% of clearly different pairs rightly. Its charge transition levels missed 12 by 0.29 eV (15%), the screened hybrid's by 0.27 (14%), and both ordered only 55% rightly. HSE06 had the measured type of doping in 24 of 26 cases, and the site, shape or spin in 10 of 14, some of them measured on thicker crystals, and two hosts' ionisation energies missed by 3% on average. Before doubtful measurements were set aside those were 25 of 29, 10 of 15 and, for three hosts, 6%. No formation energy was checked against a measurement. In r²SCAN+rVV10, and mostly in Mo and W dichalcogenides, a cell about twice as large moved formation energies and levels by 0.02 eV on average (under 1% of the mean energy or gap), though a shallow carrier's can move by 0.2. In that functional VASP repeated 49 formation energies to 0.02 eV on average (0.7% of their mean size), and 99 levels to under 0.01 eV (0.3% of the gap). In 59 cases from across this kind, a search with three times the starts found an HSE06 state that was over 0.1 eV lower (4% of a typical gap) at 10 of 195 charges, by up to 0.85 eV, though at none in a Mo or W dichalcogenide.", "definitions": "A defect counts as named while its guests stay near their sites and no other atom leaves its own by most of a bond. Other defects of the same atoms, such as swaps, weren't searched in full. Charge transition levels are thermodynamic, between the lowest shapes and spins found at each charge, and include the weakly screened energy of charging a sheet in vacuum. Of the band gaps, only the screened hybrid's and G₀W₀'s have that energy too, so a level just beyond another method's edge (a negative depth) can be inside a free sheet's gap. The screened hybrid's depths can be a few tenths of an eV too large, as its gap is mostly wider than G₀W₀'s and lacks spin–orbit coupling. A substrate or a dielectric would narrow the gap, and make donors and acceptors shallower. A carrier spreads over the cell if its mean weight on the outer half of the atoms is over 60% of that on all. A charge that is only such a carrier isn't counted, and a method that doesn't hold a charge has no value for its levels. A defect that is positive at mid-gap acts as a donor, and one that is negative as an acceptor, while a neutral one may still be a deep trap. There two charges are given where a level lies within 0.1 eV, and a neutral defect's spread carrier counts as given up. The screening length is 2π times the in-plane polarisability. One-electron levels are Kohn–Sham eigenvalues above that method's valence band, aligned by the far atoms with no charge correction. They're among the ten bands on either side of the last filled one, less those that spread over the cell. Without spin or spin–orbit coupling each holds two electrons. HSE06's solid reservoirs have r²SCAN+rVV10's cells, which are scaled to its own minimum unless they hold layers, chains or molecules. In a limit that is rich in one of the host's elements, the monolayer sets the other's, and no further compound is considered. A method in which the monolayer is unstable against its elements has no such limits. Heights count from the bent sheet, and nearest atoms are in Å from the defect's middle, with z along the normal. Moments are Hirshfeld's. A small v is a vacancy.", "notes": ["Ba_Mo(0) has another spin within 0.05 eV in HSE06, so its spin is undecided.", "Ba_Mo(-1) has another spin within 0.05 eV in HSE06, so its spin is undecided.", "Ba_Mo(-1) has opposed moments in HSE06, which favours them, so it may be a broken-symmetry stand-in for the true spin state. Its largest moment is 0.5 μB there, and 0.4 in r²SCAN+rVV10.", "Ba_Mo(-2) is counted, in r²SCAN+rVV10 and the runs that start from it, with a net spin of 0 μB.", "Ba_Mo(-2) has another spin within 0.05 eV in HSE06, so its spin is undecided.", "Ba_Mo(-2) has opposed moments in HSE06, which favours them, so it may be a broken-symmetry stand-in for the true spin state. Its largest moment is 0.6 μB there, and 0.5 in r²SCAN+rVV10.", "In HSE06 the level to the charge +2 lies well inside the valence band, and isn't listed.", "In HSE06 the charge -2 is stable over less than 0.15 eV, which is within the method's error."], "host_values": {"lattice_constants_Å": {"HSE06": [3.281], "r²SCAN+rVV10": [3.304], "rev-vdW-DF2": [3.304]}, "bonds_in_HSE06_Å": {"Mo–Se": [2.51]}, "band_gap_eV": {"HSE06": 1.98, "screened hybrid": 2.44, "r²SCAN+rVV10": 1.57, "rev-vdW-DF2": 1.49, "r²SCAN+rVV10 with spin–orbit coupling": 1.46, "G₀W₀ from r²SCAN, on HSE06's structure": 2.18}, "valence_band_from_the_vacuum_eV": {"HSE06": -5.72, "screened hybrid": -5.99, "r²SCAN+rVV10": -5.58, "rev-vdW-DF2": -5.53, "r²SCAN+rVV10 with spin–orbit coupling": -5.48}, "static_screening_length_in_r²SCAN+rVV10_Å": 49.5, "carriers_trapped_by_the_perfect_sheet": {"about": "In the same cells and methods, the sheet with no defect was searched for a pair of holes or of electrons that traps itself, from joined atoms and broken bonds, and in HSE06 for a single carrier, from a few distortions. A positive depth means that they are lower trapped than in the band, and a negative one that the state is metastable. No barrier to trapping was calculated, and none of this was checked against a measurement.", "states": [{"carriers": "an electron", "structure_in_HSE06": "No bond is made or broken. The largest moment is 0.53 μB, on Mo.", "transition": "(0/-1)", "below_the_conduction_band_eV": {"HSE06": -0.29, "screened hybrid": -0.07}}]}, "formation_energy_eV_per_formula_unit": {"HSE06": -2.31, "r²SCAN+rVV10": -2.05, "rev-vdW-DF2": -1.85}}, "formation_energy_when_neutral_eV": {"from bcc Ba and bcc Mo": {"HSE06": 4.87, "r²SCAN+rVV10": 4.1, "rev-vdW-DF2": 4.12}, "on the two limits": "They are lower bounds, since a guest's own compounds with the host's elements may form first, which can raise them by several eV.", "Mo-rich, with Ba from bcc Ba": {"HSE06": 4.87, "r²SCAN+rVV10": 4.1, "rev-vdW-DF2": 4.12}, "Se-rich, with Ba from bcc Ba": {"HSE06": 2.56, "r²SCAN+rVV10": 2.05, "rev-vdW-DF2": 2.27}}, "charge_with_the_Fermi_level_at_mid_gap": {"HSE06": "0 or -1", "screened hybrid": "0 or -1", "r²SCAN+rVV10": "0 or -1", "rev-vdW-DF2": "0 or -1"}, "charges_stable_within_the_gap": {"HSE06": [1, 0, -1, -2], "screened hybrid": [1, 0, -1, -2]}, "charge_transition_levels": [{"transition": "(+1/0)", "from_the_vacuum_eV": {"HSE06": -5.56, "screened hybrid": -5.56, "r²SCAN+rVV10": -5.57, "rev-vdW-DF2": -5.51, "r²SCAN+rVV10 with spin–orbit coupling": -5.55}, "above_the_valence_band_eV": {"HSE06": 0.16, "screened hybrid": 0.43, "r²SCAN+rVV10": 0.01, "rev-vdW-DF2": 0.03, "r²SCAN+rVV10 with spin–orbit coupling": -0.07}, "below_the_conduction_band_eV": {"HSE06": 1.81, "screened hybrid": 2.01, "r²SCAN+rVV10": 1.56, "rev-vdW-DF2": 1.47, "r²SCAN+rVV10 with spin–orbit coupling": 1.53}}, {"transition": "(0/-1)", "from_the_vacuum_eV": {"HSE06": -4.83, "screened hybrid": -4.81, "r²SCAN+rVV10": -4.79, "rev-vdW-DF2": -4.74, "r²SCAN+rVV10 with spin–orbit coupling": -4.78}, "above_the_valence_band_eV": {"HSE06": 0.89, "screened hybrid": 1.17, "r²SCAN+rVV10": 0.79, "rev-vdW-DF2": 0.79, "r²SCAN+rVV10 with spin–orbit coupling": 0.7}, "below_the_conduction_band_eV": {"HSE06": 1.08, "screened hybrid": 1.26, "r²SCAN+rVV10": 0.78, "rev-vdW-DF2": 0.7, "r²SCAN+rVV10 with spin–orbit coupling": 0.76}}, {"transition": "(-1/-2)", "caution": "Some of these results are doubtful; see the notes after them.", "from_the_vacuum_eV": {"HSE06": -3.8, "screened hybrid": -3.79, "r²SCAN+rVV10": -3.83, "rev-vdW-DF2": -3.94, "r²SCAN+rVV10 with spin–orbit coupling": -3.83}, "above_the_valence_band_eV": {"HSE06": 1.93, "screened hybrid": 2.2, "r²SCAN+rVV10": 1.75, "rev-vdW-DF2": 1.59, "r²SCAN+rVV10 with spin–orbit coupling": 1.65}, "below_the_conduction_band_eV": {"HSE06": 0.05, "screened hybrid": 0.24, "r²SCAN+rVV10": -0.18, "rev-vdW-DF2": -0.1, "r²SCAN+rVV10 with spin–orbit coupling": -0.19}, "notes_on_the_results": {"caution": ["At the charge -2, r²SCAN+rVV10 has another shape or spin than HSE06, and rev-vdW-DF2 starts from that."]}}], "agreement_of_the_methods": "HSE06, r²SCAN+rVV10 and rev-vdW-DF2 agree on the sign of the formation energy from the elements, and span 0.77 eV, or 16% of the largest. HSE06, screened hybrid, r²SCAN+rVV10 and rev-vdW-DF2 agree on its charge at mid-gap, though a level lies close to there. From the vacuum, the 4 functionals' (+1/0) levels span 0.06 eV, or 3% of HSE06's gap. From the vacuum, the 4 functionals' (0/-1) levels span 0.09 eV, or 5% of HSE06's gap. From the vacuum, the 4 functionals' (-1/-2) levels span 0.15 eV, or 8% of HSE06's gap.", "states": [{"charge": 1, "method": "HSE06", "net_spin_μB": 1, "structure": "One Ba lies 1.07 Å along the normal and 0.05 Å sideways from a site of Mo, with 9 Se at 2.85 (×3), 3.18 (×2), 3.20, 3.79 (×2) and 3.95 Å and 6 Mo at 3.63 (×4) and 3.67 (×2) Å. The sheet bends by 0.3 Å across the cell.", "largest_moments_μB": ["Mo 0.41", "Mo 0.41", "Mo 0.10", "Mo 0.06", "Mo 0.06"], "Bader_charges_e": ["Ba +1.23"], "one_electron_levels_in_the_gap_eV": {"HSE06": ["0.18: up, filled, 61% on Mo, 37% on Se", "0.75: up, empty, 64% on Mo, 34% on Se", "0.87: up, empty, 57% on Mo, 40% on Se", "1.43: up, empty, 73% on Mo, 27% on Se", "0.79: down, empty, 65% on Mo, 33% on Se", "0.87: down, empty, 64% on Mo, 33% on Se", "1.23: down, empty, 63% on Mo, 34% on Se", "1.73: down, empty, 69% on Mo, 30% on Se"], "r²SCAN+rVV10 with spin–orbit coupling": ["0.13: filled", "0.33: empty", "0.38: empty", "0.45 (×2): empty", "0.70: empty", "0.97: empty", "1.21: empty"]}, "charge_correction_eV": 0.72, "nearest_atoms": ["Ba 0.00 0.00 1.33", "Se 0.04 1.98 -1.17", "Se 1.73 -0.95 -1.17", "Se -1.71 -0.99 -1.18", "Se 0.05 2.71 2.19", "Se 2.38 -1.31 2.19", "Se -2.35 -1.36 2.21", "Mo -1.60 3.09 0.26", "Mo 1.88 -2.93 0.27", "Mo 3.52 -0.03 0.30", "Mo 1.73 3.07 0.30", "Mo -3.48 -0.09 0.28", "Mo -1.82 -2.96 0.28", "Se -3.24 1.91 1.85", "Se 0.03 -3.76 1.85"], "next_states_found": [{"higher_by_eV": {"HSE06": 0.41}, "net_spin_μB": 3, "structure": "One Ba lies 1.00 Å along the normal and 0.11 Å sideways from a site of Mo, with 9 Se at 2.85 (×2), 2.88, 3.12, 3.15 (×2), 3.72, 3.84 and 3.99 Å and 6 Mo at 3.56, 3.59 (×2), 3.63 and 3.69 (×2) Å. Of the host's atoms, these have drawn together: Se–Se from 3.28 to 2.74 Å. The sheet bends by 0.2 Å across the cell."}]}, {"charge": 0, "method": "HSE06", "net_spin_μB": 2, "structure": "One Ba lies 0.82 Å along the normal from a site of Mo, with 9 Se at 2.86 (×3), 3.10 (×3) and 3.88 (×3) Å and 6 Mo at 3.58 Å. The sheet bends by 0.2 Å across the cell.", "largest_moments_μB": ["Mo 0.37", "Mo 0.37", "Mo 0.34", "Mo 0.33", "Mo 0.32", "Mo 0.32", "Mo 0.11"], "Bader_charges_e": ["Ba +1.20"], "one_electron_levels_in_the_gap_eV": {"HSE06": ["0.23 (×2): up, filled, 64% on Mo, 34% on Se", "0.73: up, empty, 49% on Se, 47% on Mo", "1.30: up, empty, 72% on Mo, 27% on Se", "1.13 (×2): down, empty, 68% on Mo, 28% on Se", "1.35: down, empty, 60% on Mo, 36% on Se"], "r²SCAN+rVV10 with spin–orbit coupling": ["0.13: filled", "0.20: filled", "0.42: empty", "0.61: empty", "0.64: empty", "0.83: empty", "0.95: empty", "1.44: empty"]}, "nearest_atoms": ["Ba 0.00 0.00 1.02", "Se -1.78 -1.03 -1.30", "Se 0.00 2.06 -1.30", "Se 1.77 -1.03 -1.30", "Se 2.28 -1.32 2.11", "Se -0.01 2.64 2.11", "Se -2.29 -1.32 2.11", "Mo -3.49 -0.10 0.23", "Mo -1.66 3.07 0.23", "Mo 1.66 3.07 0.23", "Mo -1.83 -2.97 0.23", "Mo 1.82 -2.97 0.23", "Mo 3.48 -0.10 0.23", "Se 3.29 1.90 1.81", "Se 0.00 -3.80 1.81", "Se -3.30 1.90 1.81"], "next_states_found": [{"higher_by_eV": {"HSE06": 0.0}, "net_spin_μB": 0, "structure": "One Ba lies 0.90 Å along the normal from a site of Mo, with 9 Se at 2.86 (×3), 3.12 (×3), 3.79 and 3.91 (×2) Å and 6 Mo at 3.58 (×2) and 3.60 (×4) Å. The sheet bends by 0.2 Å across the cell. Its moments are opposed (a broken-symmetry state), so this isn't a true gap between multiplets."}, {"higher_by_eV": {"HSE06": 0.23}, "net_spin_μB": 0, "structure": "One Ba lies 0.96 Å along the normal and 0.15 Å sideways from a site of Mo, with 9 Se at 2.84 (×2), 2.86, 3.14 (×3), 3.59 and 4.01 (×2) Å and 6 Mo at 3.52 (×2), 3.63 (×2) and 3.66 (×2) Å. The sheet bends by 0.2 Å across the cell."}]}, {"charge": -1, "method": "HSE06", "net_spin_μB": 1, "structure": "One Ba lies 0.62 Å along the normal from a site of Mo, with 9 Se at 2.88 (×3), 3.04 (×3), 3.90 (×2) and 3.94 Å and 6 Mo at 3.53 Å. The sheet bends by 0.1 Å across the cell.", "largest_moments_μB": ["Mo 0.47", "Mo 0.47", "Mo -0.47", "Mo -0.46", "Mo 0.45", "Mo 0.45", "Mo 0.10"], "Bader_charges_e": ["Ba +1.19"], "one_electron_levels_in_the_gap_eV": {"HSE06": ["0.21: up, filled, 65% on Mo, 32% on Se", "0.34: up, filled, 51% on Mo, 45% on Se", "1.32: up, empty, 63% on Mo, 33% on Se", "1.53: up, empty, 68% on Mo, 31% on Se", "0.28: down, filled, 55% on Mo, 42% on Se", "1.28: down, empty, 69% on Mo, 27% on Se", "1.45: down, empty, 61% on Mo, 34% on Se", "1.80: down, empty, 66% on Mo, 33% on Se"], "r²SCAN+rVV10 with spin–orbit coupling": ["0.19: filled", "0.25: filled", "0.30: filled", "0.79: empty", "0.83: empty", "0.93: empty", "1.14: empty", "1.34: empty"]}, "charge_correction_eV": 0.73, "nearest_atoms": ["Ba 0.00 0.00 0.76", "Se -1.83 -1.04 -1.42", "Se -0.01 2.11 -1.43", "Se 1.82 -1.05 -1.43", "Se 2.22 -1.28 2.07", "Se -0.02 2.57 2.07", "Se -2.23 -1.27 2.07", "Mo -1.67 3.06 0.18", "Mo 1.64 3.07 0.18", "Mo -3.49 -0.08 0.18", "Mo -1.84 -2.95 0.18", "Mo 1.82 -2.96 0.18", "Mo 3.47 -0.10 0.18"], "next_states_found": [{"higher_by_eV": {"HSE06": 0.0}, "net_spin_μB": 3, "structure": "One Ba lies 0.67 Å along the normal from a site of Mo, with 9 Se at 2.88 (×3), 3.05 (×3) and 3.90 (×3) Å and 6 Mo at 3.54 Å. The sheet bends by 0.2 Å across the cell."}]}, {"charge": -2, "method": "HSE06", "net_spin_μB": 2, "structure": "One Ba lies 0.46 Å along the normal and 0.06 Å sideways from a site of Mo, with 9 Se at 2.89 (×3), 3.00 (×2), 3.01, 3.85, 3.96 and 4.00 Å and 6 Mo at 3.47 (×2), 3.51 (×2) and 3.54 (×2) Å.", "largest_moments_μB": ["Mo 0.56", "Mo 0.55", "Mo 0.50", "Mo -0.50", "Mo 0.48", "Mo 0.17", "Mo 0.12"], "Bader_charges_e": ["Ba +1.18"], "one_electron_levels_in_the_gap_eV": {"HSE06": ["0.04: up, filled, 73% on Se, 21% on Mo, 5% on Ba", "0.22: up, filled, 67% on Mo, 31% on Se", "0.36: up, filled, 60% on Mo, 37% on Se", "0.60: up, filled, 52% on Mo, 44% on Se", "1.64: up, empty, 65% on Mo, 34% on Se", "0.03: down, filled, 58% on Mo, 41% on Se", "0.13: down, filled, 77% on Se, 17% on Mo, 5% on Ba", "0.57: down, filled, 64% on Mo, 32% on Se", "1.41: down, empty, 62% on Mo, 34% on Se", "1.52: down, empty, 65% on Mo, 31% on Se"], "r²SCAN+rVV10 with spin–orbit coupling": ["0.06 (×2): filled", "0.33 (×2): filled", "0.56 (×2): filled", "0.93 (×2): empty", "1.38 (×2): empty"]}, "charge_correction_eV": 2.93, "nearest_atoms": ["Ba 0.00 0.00 -0.59", "Se -1.89 -1.08 1.49", "Se 1.82 -1.11 1.51", "Se -0.04 2.13 1.52", "Se 2.13 -1.30 -2.02", "Se -0.06 2.50 -2.04", "Se -2.19 -1.26 -2.00", "Mo -3.51 -0.14 -0.14", "Mo -1.84 -3.00 -0.15", "Mo 1.59 3.05 -0.14", "Mo 3.44 -0.17 -0.13", "Mo -1.70 3.04 -0.15", "Mo 1.77 -3.02 -0.15", "Se 3.19 1.83 -1.71"], "next_states_found": [{"higher_by_eV": {"HSE06": 0.01}, "net_spin_μB": 0, "structure": "One Ba lies 0.40 Å along the normal from a site of Mo, with 9 Se at 2.89 (×3), 2.99 (×3), 3.93 (×2) and 4.01 Å and 6 Mo at 3.50 (×4) and 3.52 (×2) Å. Its moments are opposed (a broken-symmetry state), so this isn't a true gap between multiplets."}, {"higher_by_eV": {"HSE06": 0.12}, "net_spin_μB": 4, "structure": "One Ba lies 0.59 Å along the normal from a site of Mo, with 9 Se at 2.89 (×3), 3.02 (×3) and 3.88 (×3) Å and 6 Mo at 3.56 Å. The sheet bends by 0.1 Å across the cell."}]}], "lowest_neutral_shapes_of_the_search": [{"method": "r²SCAN+rVV10, roughly, in the small cell", "above_the_lowest_eV": 0.0, "net_spin_μB": 2, "structure": "One Ba lies 0.70 Å along the normal from a site of Mo, with 9 Se at 2.83 (×2), 2.85, 3.08 (×3), 3.88 (×2) and 3.90 Å and 6 Mo at 3.52 (×3) and 3.54 (×3) Å."}, {"method": "r²SCAN+rVV10, roughly, in the small cell", "above_the_lowest_eV": 0.12, "net_spin_μB": 0, "structure": "One Ba lies 0.73 Å along the normal and 0.15 Å sideways from a site of Mo, with 9 Se at 2.82 (×2), 2.84, 3.09 (×3), 3.61 and 4.01 (×2) Å and 6 Mo at 3.44 (×2), 3.56 (×2) and 3.62 (×2) Å."}], "run_times": ["r²SCAN+rVV10 single point in our DFT code (48 atoms): 16 s on 4 vCPUs (AMD EPYC).", "r²SCAN+rVV10 rough relaxations of the search, up to eight in turn, in our DFT code, 22 runs (48 atoms): 62 to 1,278 s each on 4 vCPUs (AMD EPYC 9755).", "relaxations with a learned potential, and not DFT (48 atoms): 4 s on one shared H100.", "r²SCAN+rVV10 single point in our DFT code, 7 runs (108 atoms): 37 to 204 s each on 16 vCPUs (AMD EPYC, AMD EPYC 9755).", "r²SCAN+rVV10 relaxation in our DFT code, 15 runs (108 atoms): 119 to 547 s each on 16 vCPUs (AMD EPYC 9755, Intel Xeon 6975P-C).", "HSE06 single point in our DFT code (108 atoms): 18 s on one H200.", "HSE06 relaxation in our DFT code, 19 runs (108 atoms): 16 to 70 s each on one H100.", "HSE06 search for a lower electronic state in our DFT code, 5 runs (108 atoms): 46 to 68 s each on one H100.", "r²SCAN+rVV10 search for a lower electronic state in our DFT code, 7 runs (108 atoms): 472 to 2,730 s each on 16 vCPUs (AMD EPYC 9755, Intel Xeon 6975P-C).", "screened hybrid single point in our DFT code (108 atoms): 23 s on one H200.", "screened hybrid single point with a search for a lower electronic state in our DFT code, 5 runs (108 atoms): 49 to 139 s each on one H100.", "rev-vdW-DF2 single point in our DFT code (108 atoms): 30 s on 16 vCPUs (AMD EPYC).", "rev-vdW-DF2 relaxation with a search for a lower electronic state in our DFT code, 5 runs (108 atoms): 112 to 1,146 s each on 16 vCPUs (AMD EPYC 9755).", "r²SCAN+rVV10 spin–orbit single point in our DFT code (108 atoms): 14 s on one H200.", "r²SCAN+rVV10 spin–orbit single point with a search for a lower electronic state in our DFT code, 5 runs (108 atoms): 46 to 84 s each on one H100."]}